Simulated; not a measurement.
{"formula": "NaBiF6", "space_group": "R-3", "property": "large polarons", "method": {"name": "r²SCAN, by Fröhlich's model and Feynman's solution of it, from the band masses, the Born charges and the vibrations at Γ", "program": "dft", "known_error": "In our tests on six simple semiconductors and halides, the electrons' coupling lay within 20% of the value that follows from measurements in five (listed by Devreese, arXiv:cond-mat/0004497) and was half of it in CuCl (whose measured phonon we took from memory), and holes, edges of d or f bands and compounds of Pb, Bi or Po weren't tested."}, "notes": ["Spin–orbit coupling is left out. Where an edge is made of the levels of Bi, other than s levels, it can change that carrier's mass severalfold, and the other values change with the mass.", "Masses are in electron masses, at the polar phonons' energy from each band edge, and α is the Fröhlich coupling. The model leaves out short-range forces, which can trap a carrier whatever its α.", "Here k is in the reciprocal vectors of the cell that is given.", "The remaining notes are on the crystal's structure and ground state.", "The gap of a halide in r²SCAN is typically 25 to 35% too narrow, by our tests."], "caution": "Some of these results are doubtful; see the notes after them.", "values": {"electron_frohlich_coupling": 5.38, "electron_polaron_binding_meV": 220, "electron_polaron_mass_m_e": 6.2, "hole_frohlich_coupling": null, "hole_polaron_binding_meV": null, "hole_polaron_mass_m_e": null, "mean_longitudinal_polar_phonon_meV": 38}, "structure": {"cell": {"a": 5.311, "c": 15.367}, "sites": [["Na", "3a", 0, 0, 0], ["Bi", "3b", 0, 0, 0.5], ["F", "18f", 0.0118, 0.3121, 0.5761]], "relaxed_in": "r²SCAN", "starting_structure": "a calculated one from the Materials Project"}, "ground_state": {"method": "r²SCAN", "program": "dft", "energy_above_hull_meV_per_atom": 0, "magnetic_order": "none"}, "notes_on_the_results": {"notes": ["ε∞ is 2.08 and ε₀ is 4.20, and 1/ε∞ − 1/ε₀, as a mean over directions, is 0.243. The longitudinal polar modes that screen most lie between 22 and 74 meV. One mean stands for them only roughly.", "Electrons, at Γ: the conductivity mass is 1.3, and α uses ⟨√m⟩² = 1.3. Summed over the polar modes, α is 5.38, and with a mean phonon of 38 meV the length √(ħ/2mω) is 8.8 Å. The polaron is bound by 220 meV, and its mass is 6.2.", "Holes, at the zone-boundary point k = (0, 0.5, 1): the conductivity mass is 15, and α uses ⟨√m⟩² = 21. Summed over the polar modes, α is 21.58, and with a mean phonon of 38 meV the length √(ħ/2mω) is 2.2 Å. The polaron is bound by 1980 meV, and its mass is 180000. With the band's anisotropy, the coupling is taken to add to the polaron's mass as α = 27.98 would in a round band. By direction and band, the masses run from about 6.3 to 68 or more, so one mass stands for them only roughly. The polaron's binding and mass are unsure, since so strongly coupled a carrier may well trap itself and hop, which a large polaron's model doesn't describe. None of these numbers for the holes counts as a value, since in r²SCAN another valley at a point near k = (0.11, 0.05, 0.75), or a flat stretch of the band, lies within 0.05 eV of their edge, and the model leaves that out."]}, "run_times": {"this_property": ["r²SCAN DFPT Γ-point phonons, permittivity and Born charges with their ground state (8 atoms, 81 k-points, further k-points of its own for the field's response): 14 s on 16 vCPUs (AMD EPYC).", "r²SCAN single point with band energies, 5 runs (8 atoms, 81 k-points): from 4 s (bands at 15 k-points) to 19 s (bands at 189 k-points) on 4 vCPUs (AMD EPYC), summing to 51 s.", "Together these used 7.1 vCPU-minutes."]}}